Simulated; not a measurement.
{"material": "amorphous SiO₂/largely crystalline HfO₂ with an oxide layer of 75% B and 25% Lu", "family": "dipole layers between amorphous silica and largely crystalline hafnia", "design": {"dopant": "Lu", "codopant": "B", "share": 75}, "added_cations_1e14_per_cm2": {"B": 5.44, "Lu": 1.81}, "method": "Learned potentials made this structure. NEP89 quenched the two films, and PET-MAD relaxed them, and then, with every mass set to 25 u, melted the middle of the stack at 5000 K, held it at 3200 K for 4.5 ps, cooled it to 1400 K in 9 ps and then to 100 K, and relaxed it. r²SCAN at 500 eV (PAW, Γ point, dipole correction) then relaxed it for up to 12 steps, towards 0.12 eV/Å. Atoms tagged 0 stayed where the potentials put them, and those tagged 2 moved as one body. The undoped stacks' and crystalline oxides' values were calculated beforehand in the DFT code, with the same PAW files. A threshold shift is the vacuum step of a blank, which is the same stack with a layer of HfO₂, less this stack's.", "check_against_measurements": "This method missed its check: for six elements, differences between mean shifts were 0.32 V off, where 0.25 was allowed and predicting no change gives 0.44. That supports a large change's direction, and not its size. The other quantities are unchecked. No measured shift was compared for B. No measured shift was compared for Lu.", "limits": "There is no silicon channel, gate metal or fixed charge, and the layer was put at the interface by hand. The potentials have no explicit long-range electrostatics. PET-MAD's energies favour large dipoles more than r²SCAN's do, so it probably exaggerates differences between layers. The slab's free faces can set its gap. The melt's height is fixed by an assumed volume for each oxide, which the added thickness mostly repeats.", "note": "This is one small glass. Its step scatters from glass to glass by 0.6 to 1.2 V, depending on the layer, so only the mean of many is a prediction. A state's shares are as the DFT code divides it among the atoms, and another division would give other shares.", "zero_of_the_shifts": "The blank only adds HfO₂ to HfO₂, which should shift nothing, yet its vacuum step lies 0.26 ± 0.05 V from that of the stack with no layer, for an unknown cause. So the zero of these shifts is unsure by about that much, and those from the blank were mostly more negative than the measured ones. This layer's mean shift is negative from the blank and positive from the stack with no layer, so the calculation doesn't show which way it moves a threshold.", "threshold_shift_of_all_cells_V": {"mean": -0.133, "standard_error": 0.079, "cells": 128, "mean_from_the_stack_with_no_layer": 0.132}, "r2SCAN": {"vacuum_step_hafnia_less_silica_eV": 1.115, "slab_gap_eV": 3.172, "highest_filled_state_shares": {"O": 0.95, "Si": 0.0, "Hf": 0.05, "B": 0.0, "Lu": 0.0}, "lowest_empty_state_shares": {"O": 0.7, "Si": 0.29, "Hf": 0.0, "B": 0.0, "Lu": 0.0}, "threshold_shift_V": -2.083, "largest_force_left_eV_per_angstrom": 0.113, "dopants": {"B": {"effective_coordination_number": 2.98, "oxygen_bond_angstrom": 1.371, "share_of_its_oxygens_on_Si": 0.18, "share_of_its_oxygens_on_Hf": 0.82}, "Lu": {"effective_coordination_number": 5.57, "oxygen_bond_angstrom": 2.223, "share_of_its_oxygens_on_Si": 0.18, "share_of_its_oxygens_on_Hf": 0.91}}, "Si_O_Si_bridges": 44, "oxygens_on_one_Si": 7, "O_O_bonds": 0}, "structure_from_the_learned_potentials": {"cell_angstrom": [10.5, 10.5, 29.0], "elements": "O O O Si O O Si O O Si Si Si O O Si Si O Si O Si O Si Si Si O O Si O Si O O O Si Si O O Si O O Si O O Si O O O O O O O O O O Si O Si Si O O Si O O O O O O O O Si O O O O Hf Hf O O O O O O O O Hf Hf O O Hf O O O Hf O O O O Hf Hf O O O O Hf O Hf O O O Hf O Hf Hf O O O O O Hf Hf Hf O O O Hf Hf O O Hf O Hf O O O Hf O Hf O O O O Hf O Hf O B B B B O O Lu O O Lu O B O O O B O O O O", "tags": "01101111001111000100001000001101110101111011110100001100111001111000101021211221222121121211111111222211122221221211122112212211122222112112221111111111111111111111", "positions_angstrom": [[9.99, 1.163, 5.522], [6.989, 1.25, 10.959], [7.114, 9.877, 13.502], [6.334, 0.602, 7.312], [10.179, 8.366, 9.506], [8.247, 5.331, 12.602], [9.43, 4.927, 13.59], [0.835, 9.799, 11.377], [8.33, 4.993, 8.014], [7.31, 4.896, 9.278], [0.153, 1.772, 9.411], [4.606, 8.654, 10.105], [8.335, 9.544, 11.019], [0.034, 2.918, 10.534], [10.016, 8.405, 7.902], [2.273, 7.023, 7.132], [2.165, 5.665, 6.234], [7.114, 6.109, 11.806], [5.89, 4.426, 8.598], [10.462, 2.546, 6.311], [2.137, 4.033, 8.303], [7.879, 7.685, 6.088], [4.214, 5.843, 11.529], [8.198, 4.75, 6.397], [9.816, 9.944, 7.401], [5.176, 10.099, 6.76], [4.969, 8.501, 6.982], [7.59, 0.715, 6.293], [6.537, 2.684, 11.564], [7.394, 6.233, 10.188], [8.616, 7.689, 7.526], [5.678, 5.394, 12.062], [0.948, 3.901, 11.445], [10.049, 8.852, 11.029], [2.608, 6.528, 8.657], [7.277, 3.725, 10.508], [9.007, 10.452, 6.076], [2.335, 3.22, 11.852], [3.77, 4.895, 10.306], [7.87, 0.361, 9.988], [2.977, 0.782, 11.986], [3.49, 7.952, 6.537], [6.973, 9.139, 12.102], [9.935, 7.806, 12.19], [9.35, 0.846, 9.688], [9.128, 8.182, 15.63], [8.546, 9.016, 5.325], [0.154, 4.324, 12.762], [6.987, 0.029, 8.676], [0.841, 7.789, 7.181], [8.214, 6.169, 5.554], [1.482, 3.083, 5.95], [4.322, 7.341, 10.965], [3.457, 2.262, 12.546], [6.249, 7.796, 6.244], [5.566, 3.624, 7.199], [2.431, 5.147, 9.441], [7.04, 7.582, 12.412], [1.562, 0.999, 9.625], [2.477, 4.132, 6.718], [10.492, 2.224, 7.894], [7.257, 2.7, 13.022], [5.788, 9.396, 10.999], [3.256, 9.554, 10.077], [3.089, 5.894, 12.69], [5.664, 2.043, 7.512], [4.088, 3.887, 6.571], [4.992, 8.235, 8.57], [2.186, 0.046, 10.79], [6.736, 4.058, 6.15], [1.208, 5.192, 10.491], [9.41, 3.754, 5.967], [3.563, 0.441, 21.662], [7.918, 0.342, 18.994], [2.151, 5.698, 22.146], [9.925, 6.036, 14.619], [10.436, 7.421, 18.304], [8.771, 2.199, 23.626], [8.773, 9.195, 23.627], [2.34, 5.845, 20.015], [1.036, 0.448, 21.861], [6.287, 3.949, 21.862], [0.714, 9.199, 23.673], [9.617, 6.402, 16.78], [10.067, 0.447, 23.253], [8.151, 1.625, 15.052], [5.395, 1.487, 18.908], [2.152, 9.198, 22.147], [0.074, 3.884, 19.28], [8.772, 5.699, 23.628], [9.594, 9.731, 19.049], [9.526, 2.648, 16.385], [10.41, 0.669, 16.412], [0.942, 5.43, 16.719], [4.958, 6.341, 18.846], [4.262, 5.854, 14.698], [3.577, 7.61, 19.478], [8.619, 3.694, 19.428], [8.815, 7.442, 21.669], [3.522, 9.196, 23.62], [8.815, 0.443, 21.67], [0.713, 2.199, 23.674], [3.348, 8.759, 15.867], [8.819, 4.536, 17.245], [3.262, 1.838, 16.128], [6.288, 0.45, 21.861], [3.562, 3.945, 21.663], [1.034, 3.948, 21.858], [4.815, 7.448, 23.248], [7.483, 10.33, 17.086], [7.403, 9.199, 22.154], [2.15, 2.199, 22.146], [3.83, 0.075, 15.457], [5.961, 2.198, 23.675], [0.96, 3.118, 15.966], [6.14, 5.752, 16.101], [8.954, 2.018, 18.105], [4.814, 0.447, 23.247], [10.067, 3.947, 23.252], [1.982, 3.983, 19.43], [2.546, 3.798, 17.479], [1.036, 7.447, 21.86], [6.288, 7.449, 21.863], [6.525, 5.628, 18.05], [4.815, 3.948, 23.247], [5.962, 5.697, 23.675], [7.826, 5.616, 19.865], [8.129, 9.919, 15.3], [4.692, 9.241, 19.434], [7.402, 2.199, 22.153], [3.52, 2.196, 23.617], [3.522, 5.699, 23.618], [0.715, 5.697, 23.673], [10.067, 7.447, 23.252], [2.77, 8.113, 17.636], [8.809, 7.782, 19.517], [3.564, 7.444, 21.662], [2.458, 2.156, 20.051], [7.928, 7.113, 17.826], [8.812, 3.946, 21.67], [7.402, 5.699, 22.155], [5.961, 9.2, 23.674], [3.726, 0.447, 19.523], [7.393, 9.123, 20.007], [1.472, 4.208, 16.686], [3.276, 6.415, 13.952], [5.204, 6.5, 15.501], [7.999, 2.612, 14.124], [6.46, 3.598, 18.343], [2.498, 7.478, 14.372], [0.249, 7.998, 14.112], [7.691, 2.077, 20.134], [5.101, 7.858, 15.629], [1.026, 9.493, 18.175], [1.24, 9.344, 15.727], [5.592, 2.547, 18.052], [4.936, 2.623, 11.854], [2.171, 9.29, 19.978], [8.828, 3.689, 14.512], [0.286, 10.31, 15.449], [3.392, 2.394, 14.138], [10.047, 10.158, 14.297], [4.918, 2.545, 16.854], [2.641, 0.62, 17.776]]}, "structure_after_r2SCAN": {"cell_angstrom": [10.5, 10.5, 29.0], "elements": "O O O Si O O Si O O Si Si Si O O Si Si O Si O Si O Si Si Si O O Si O Si O O O Si Si O O Si O O Si O O Si O O O O O O O O O O Si O Si Si O O Si O O O O O O O O Si O O O O Hf Hf O O O O O O O O Hf Hf O O Hf O O O Hf O O O O Hf Hf O O O O Hf O Hf O O O Hf O Hf Hf O O O O O Hf Hf Hf O O O Hf Hf O O Hf O Hf O O O Hf O Hf O O O O Hf O Hf O B B B B O O Lu O O Lu O B O O O B O O O O", "tags": "01101111001111000100001000001101110101111011110100001100111001111000101021211221222121121211111111222211122221221211122112212211122222112112221111111111111111111111", "positions_angstrom": [[9.99, 1.163, 5.522], [7.052, 1.262, 10.97], [7.218, 9.916, 13.478], [6.334, 0.602, 7.312], [10.186, 8.348, 9.483], [8.329, 5.36, 12.39], [9.45, 5.008, 13.468], [0.852, 9.752, 11.322], [8.33, 4.993, 8.014], [7.31, 4.896, 9.278], [0.145, 1.76, 9.409], [4.62, 8.652, 10.112], [8.336, 9.522, 10.985], [-0.012, 2.917, 10.509], [10.016, 8.405, 7.902], [2.273, 7.023, 7.132], [2.165, 5.665, 6.234], [7.108, 6.142, 11.757], [5.89, 4.426, 8.598], [10.462, 2.546, 6.311], [2.137, 4.033, 8.303], [7.879, 7.685, 6.088], [4.224, 5.833, 11.512], [8.198, 4.75, 6.397], [9.816, 9.944, 7.401], [5.176, 10.099, 6.76], [4.969, 8.501, 6.982], [7.59, 0.715, 6.293], [6.524, 2.7, 11.508], [7.323, 6.265, 10.128], [8.616, 7.689, 7.526], [5.694, 5.388, 12.036], [0.935, 3.893, 11.398], [10.032, 8.844, 10.995], [2.608, 6.528, 8.657], [7.309, 3.711, 10.452], [9.007, 10.452, 6.076], [2.323, 3.168, 11.688], [3.787, 4.908, 10.269], [7.881, 0.348, 9.989], [2.995, 0.742, 11.916], [3.49, 7.952, 6.537], [6.982, 9.157, 12.121], [9.918, 7.756, 12.102], [9.363, 0.808, 9.663], [9.434, 8.371, 15.558], [8.546, 9.016, 5.325], [0.199, 4.322, 12.736], [6.987, 0.029, 8.676], [0.841, 7.789, 7.181], [8.214, 6.169, 5.554], [1.482, 3.083, 5.95], [4.334, 7.344, 10.975], [3.463, 2.249, 12.402], [6.249, 7.796, 6.244], [5.566, 3.624, 7.199], [2.433, 5.147, 9.438], [7.021, 7.593, 12.398], [1.555, 0.987, 9.592], [2.477, 4.132, 6.718], [10.492, 2.224, 7.894], [7.124, 2.822, 12.994], [5.791, 9.415, 11.002], [3.257, 9.529, 10.015], [3.074, 5.83, 12.637], [5.664, 2.043, 7.512], [4.088, 3.887, 6.571], [4.992, 8.235, 8.57], [2.186, 0.014, 10.735], [6.736, 4.058, 6.15], [1.187, 5.194, 10.453], [9.41, 3.754, 5.967], [3.605, 0.555, 21.377], [8.173, 0.449, 18.933], [2.192, 5.811, 21.862], [9.916, 6.174, 14.43], [10.568, 7.474, 18.099], [8.813, 2.313, 23.342], [8.815, 9.309, 23.343], [2.434, 5.961, 19.725], [1.077, 0.562, 21.577], [6.328, 4.063, 21.577], [0.755, 9.312, 23.389], [9.76, 6.476, 16.59], [10.109, 0.561, 22.969], [8.119, 1.752, 14.951], [5.27, 1.773, 18.713], [2.193, 9.311, 21.862], [0.164, 4.104, 19.011], [8.814, 5.813, 23.344], [9.784, 9.778, 18.91], [9.554, 2.753, 16.238], [10.229, 0.612, 16.067], [1.036, 5.429, 16.414], [5.032, 6.489, 18.5], [4.171, 5.811, 14.688], [3.65, 7.726, 19.206], [8.71, 3.835, 19.208], [8.856, 7.556, 21.384], [3.563, 9.309, 23.335], [8.857, 0.557, 21.386], [0.754, 2.312, 23.39], [3.489, 8.903, 15.613], [8.887, 4.611, 17.032], [3.46, 1.885, 15.956], [6.329, 0.564, 21.576], [3.604, 4.059, 21.379], [1.076, 4.061, 21.574], [4.856, 7.561, 22.964], [7.632, 10.436, 17.032], [7.445, 9.312, 21.87], [2.191, 2.312, 21.862], [4.196, 0.174, 15.322], [6.002, 2.312, 23.39], [0.97, 3.099, 15.775], [6.24, 5.818, 15.819], [9.218, 2.092, 17.989], [4.856, 0.56, 22.962], [10.109, 4.061, 22.968], [2.07, 4.091, 19.174], [2.641, 3.809, 17.21], [1.078, 7.561, 21.576], [6.33, 7.563, 21.579], [6.618, 5.754, 17.774], [4.856, 4.061, 22.963], [6.003, 5.811, 23.391], [7.895, 5.754, 19.601], [8.331, 10.079, 15.284], [4.748, 9.369, 19.168], [7.443, 2.313, 21.869], [3.562, 2.31, 23.332], [3.563, 5.813, 23.334], [0.756, 5.81, 23.388], [10.109, 7.561, 22.968], [2.846, 8.217, 17.33], [8.908, 7.856, 19.28], [3.606, 7.557, 21.377], [2.442, 2.241, 19.773], [8.056, 7.2, 17.551], [8.854, 4.06, 21.386], [7.444, 5.812, 21.871], [6.003, 9.314, 23.39], [3.757, 0.562, 19.281], [7.493, 9.204, 19.733], [1.549, 4.196, 16.438], [3.245, 6.397, 13.892], [5.222, 6.512, 15.29], [7.933, 2.748, 14.053], [6.568, 3.741, 18.11], [2.538, 7.531, 14.204], [0.377, 8.107, 13.939], [7.711, 2.223, 19.855], [5.148, 7.879, 15.278], [1.112, 9.568, 17.867], [1.483, 9.69, 15.305], [5.658, 2.726, 17.815], [4.91, 2.61, 11.66], [2.22, 9.392, 19.679], [8.784, 3.817, 14.38], [0.374, 10.458, 15.046], [3.411, 2.425, 13.973], [10.158, 10.245, 13.9], [5.122, 2.694, 16.545], [2.688, 0.696, 17.484]]}, "run_times": ["melt and quench of 2 cells with the learned potential PET-MAD, 64 runs (164 atoms): 1,990 to 3,538 s each on 4 vCPUs (AMD EPYC, Intel Xeon).", "r²SCAN relaxation, 128 runs (164 atoms): 103 to 1,039 s each on 16 vCPUs (AMD EPYC, Intel Xeon).", "HSE06 single point, 4 runs (164 atoms): 439 to 869 s each on 16 vCPUs (AMD EPYC, Intel Xeon)."]}